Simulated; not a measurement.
{"formula": "In2F3", "space_group": "C2/m", "property": "lattice thermal conductivity", "of": {"temperature_K": 300}, "method": {"name": "the phonons' Boltzmann equation with three-phonon, four-phonon and isotope scattering, and wave-like tunnelling between branches, on forces from r²SCAN", "program": "The DFT code, phono3py 4.13 and FourPhonon 1.3, with our own scripts for the force constants", "known_error": "In our tests near 300 K, some in PBEsol, crystals that were too anharmonic for this method or had imaginary modes came out at 0.3 to 4 times the measured value."}, "notes": ["An element's sites are numbered in the order in which the structure lists them.", "Wavevectors q are in the reciprocal axes of the conventional cell.", "The remaining notes are on the crystal's structure and ground state.", "The gap of a halide in r²SCAN is typically 25 to 35% too narrow, by our tests."], "caution": "Some of these results are doubtful; see the notes after them.", "structure": {"cell": {"a": 15.227, "b": 4.276, "c": 5.999, "beta": 112.8}, "sites": [["In", "4i", 0.0349, 0, 0.2507], ["In", "4i", 0.2676, 0, 0.7979], ["F", "4i", 0.0874, 0, 0.6434], ["F", "4i", 0.1932, 0, 0.377], ["F", "4i", 0.438, 0, 0.6792]], "relaxed_in": "r²SCAN", "starting_structure": "a calculated one from the Alexandria database"}, "values": {"conductivity_W_per_m_K": null}, "ground_state": {"method": "r²SCAN", "program": "dft", "energy_above_hull_meV_per_atom": 1, "magnetic_order": "none"}, "notes_on_the_results": {"notes": ["The conductivity isn't settled, since at 300 K the calculated widths of its phonons are on average 11.0% of their frequencies, and we trust this perturbation theory only up to 8%. The fitted force constants give no imaginary phonon.", "The solution itself came to 0.96 W/(m K), as a mean over directions. That and the figures below may be far off, and count as no values. In our tests, crystals that were too anharmonic mostly came out at 0.4 to 0.9 times their measured conductivities, but CuI at 4 times. The force constants were fitted to the forces in 142 randomly displaced supercells, with Born charges found by perturbation theory with r²SCAN.", "By direction, the solution came to 0.72 W/(m K) along a, 1.25 along b and 0.92 along c, and its principal values are 0.70, 0.92 and 1.25. The lowest lies 4° from the normal to b and c.", "The heat capacity is 2.12 MJ/(m³ K). In displacements as large as classical thermal motion's, the cubic forces are 24% of the harmonic ones. The strongest bonds set that figure, which says little of a loosely held atom. Over all the modes, most of which carry little heat, the phonons' widths are on average 11.0% of their frequencies. Four-phonon collisions make 27% of the scattering of those that carry the heat.", "Half of the heat is carried by phonons below 43 cm⁻¹, and nine tenths below 221, in a spectrum that reaches 468. Half is carried by free paths of over 2.5 nm, in modes that hold 2.1% of the heat capacity. Half is carried by phonons that are faster than 1.6 km/s, and half by those that live longer than 1.7 ps. These medians follow whichever modes still carry the heat, so more scattering can raise them.", "By frequency, in steps of 50 cm⁻¹ from zero, the shares of the heat are 53, 19, 8, 7, 4 and 3%, with 5% above 300. By branch, counted from the lowest at each wavevector, the first 6 carry 21, 19, 14, 2, 3 and 2%, and the other 24 together 38%.", "These are the 8 modes with the largest shares of the heat on this mesh of 990 wavevectors, each with its number of equivalent wavevectors, its frequency, speed and lifetime, and their joint share: branch 1 at q = (0, 1/15, 0), ×2, 9 cm⁻¹, 1.6 km/s, 95 ps, 3.0%; branch 1 at q = (0, 0, 1/11), ×2, 9 cm⁻¹, 1.6 km/s, 91 ps, 3.0%; branch 2 at q = (0, 0, 1/11), ×2, 10 cm⁻¹, 1.8 km/s, 49 ps, 2.1%; branch 3 at q = (0, 1/15, 0), ×2, 22 cm⁻¹, 3.9 km/s, 10 ps, 1.9%; branch 1 at q = (0, 1/15, 1/11), ×4, 13 cm⁻¹, 1.6 km/s, 30 ps, 1.8%; branch 3 at q = (0, 1/15, 1/11), ×4, 27 cm⁻¹, 3.6 km/s, 5.0 ps, 1.5%; branch 2 at q = (0, 1/15, 0), ×2, 10 cm⁻¹, 1.9 km/s, 30 ps, 1.4%; branch 3 at q = (1/3, 1/15, 0), ×4, 28 cm⁻¹, 3.0 km/s, 5.7 ps, 1.4%. The modes nearest Γ also stand for the longer waves that the mesh misses, so their shares, and those of the lowest frequencies, depend on the mesh. The four-phonon rates are sampled at random, so the lifetime and share of a mode that is scattered mostly that way can be far off.", "It would be 28% higher without four-phonon scattering, the same with one isotope of each element, and the same by relaxation times. Tunnelling between modes gives 39% of it, or 0.38 W/(m K), which is left out of the shares of the heat above. Our own correction for the longest sound waves, which phono3py's mesh samples poorly, gives 7% of the conductivity. In grains of 100 nm, whose walls scatter every phonon, it is 0.88 W/(m K), or 92% as much. That includes 0.38 W/(m K) of tunnelling, which was calculated again with the walls' scattering added to the modes' widths. Of the heat in those grains, tunnelling aside, half is carried below 57 cm⁻¹ and nine tenths below 238, and the lowest three branches carry 47%. With tunnelling, the conductivity within such a grain is 0.67 W/(m K) along a, 1.16 along b and 0.84 along c. Tunnelling isn't calculated again for the mean values without four-phonon scattering and with one isotope of each element, but is held at 0.38 W/(m K).", "By the fitted force constants, the lowest optical mode at Γ is 46 cm⁻¹, with 75% of its kinetic energy on In (53% on In2 and 22% on In1) and 25% on F (20% on F3); and the lowest mode of the waves that double the cell, at q = (1, 0, 1/2), is 33 cm⁻¹, with 85% of its kinetic energy on In (48% on In2 and 37% on In1) and 15% on F. Under 40 cm⁻¹ the fit can be off by tens of cm⁻¹, and can hide a weak instability. A mode can be low because its atoms are heavy, so these shares needn't show which atom is held most loosely.", "At 300 K its phonons are strongly damped. Heat then also shifts their frequencies, which is left out, and can change the value by a third or more.", "A separate calculation of its harmonic spectrum, by frozen waves, found no imaginary mode at its own wavevectors."]}, "run_times": {"this_property": ["Drawing of randomly displaced supercells: 1 s on 4 vCPUs (AMD EPYC).", "r²SCAN single point, 86 runs: from 7 s (40 atoms, 12 k-points) to 20 s (50 atoms, 24 k-points) on 16 vCPUs (AMD EPYC), summing to 14 min.", "r²SCAN single point, 60 runs: from 10 s (30 atoms, 8 k-points) to 31 s (40 atoms, 2×2×2 k-mesh) on 4 vCPUs (AMD EPYC), summing to 19 min.", "r²SCAN DFPT permittivity and Born charges with their ground state (10 atoms, 100 k-points, further k-points of its own for the field's response): 26 s on 16 vCPUs (AMD EPYC).", "phono3py and FourPhonon, phonon Boltzmann transport with three-phonon scattering and randomly sampled four-phonon processes, after a fit of force constants to given forces (10 atoms, 990 three-phonon q-points): 5.5 min on 16 vCPUs (Intel Xeon).", "Together these used 6.7 vCPU-hours."]}}